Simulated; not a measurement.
{"formula": "Rb2Cd2PdBr8", "space_group": "C2/m", "property": "electric field gradients and quadrupole couplings", "method": {"name": "r²SCAN+rVV10", "program": "dft", "known_error": "In our tests on 74 crystals, 83 quadrupole couplings of various elements lay typically 10% from the measured ones, and within 25% four times in five, though small ones can be far off."}, "notes": ["The gradients are for atoms at rest. Vzz is the tensor's principal value of largest size. A coupling is the size of eQVzz/h, for the isotope's tabulated quadrupole moment Q (Stone, IAEA, INDC(NDS)-0833, 2021). A site's number counts its element's sites in the structure's order.", "The remaining notes are on the crystal's structure and ground state.", "In our tests on compounds of Rh, Ir, Pd, Pt or Au with oxygen or a halogen, the gap in r²SCAN+rVV10 was typically 30 to 50% narrower than HSE06's, which may itself be too wide."], "caution": "Some of these results are doubtful; see the notes after them.", "values": {"sites": {"Rb": {"Vzz_1e21_V_per_m2": -2.22, "asymmetry": 0.07, "isotope": "87Rb", "quadrupole_coupling_size_MHz": 7.18, "highest_NQR_line_MHz": 3.59}, "Cd": {"Vzz_1e21_V_per_m2": -15.6, "asymmetry": 0.82}, "Pd": {"Vzz_1e21_V_per_m2": null}, "Br1": {"Vzz_1e21_V_per_m2": 17.3, "asymmetry": 0.93, "Vzz_axis": "towards a neighbouring Cd", "isotope": "79Br", "quadrupole_coupling_size_MHz": 129, "highest_NQR_line_MHz": 73.4}, "Br2": {"Vzz_1e21_V_per_m2": 25.3, "asymmetry": 0.39, "Vzz_axis": "towards a neighbouring Cd", "isotope": "79Br", "quadrupole_coupling_size_MHz": 189, "highest_NQR_line_MHz": 96.9}, "Br3": {"Vzz_1e21_V_per_m2": 31.2, "asymmetry": 0.5, "Vzz_axis": "towards a neighbouring Pd", "isotope": "79Br", "quadrupole_coupling_size_MHz": 233, "highest_NQR_line_MHz": 121}}}, "structure": {"cell": {"a": 12.174, "b": 7.009, "c": 9.574, "beta": 107}, "sites": [["Rb", "4i", 0.3905, 0, 0.1747], ["Cd", "4i", 0.1293, 0, 0.4064], ["Pd", "2a", 0, 0, 0], ["Br", "4i", 0.0957, 0, 0.6878], ["Br", "4i", 0.3496, 0, 0.5071], ["Br", "8j", 0.1279, 0.2402, 0.1485]], "relaxed_in": "r²SCAN+rVV10", "starting_structure": "a calculated one from the Open Quantum Materials Database"}, "ground_state": {"method": "r²SCAN+rVV10", "program": "dft", "energy_above_hull_meV_per_atom": 36, "magnetic_order": "none"}, "notes_on_the_results": {"notes": ["In 10²¹ V/m², Vzz comes out as −18.5 (asymmetry 0.02) at Pd. That isn't given as a value, since it's what is left of large parts that cancel, on which our codes have disagreed.", "By Löwdin's projections, Br1's p orbital along the axis of Vzz holds 1.78 electrons, and the two across it 1.91 each on average; Br2's p orbital along the axis of Vzz holds 1.76 electrons, and the two across it 1.95 each on average; Br3's p orbital along the axis of Vzz holds 1.62 electrons, and the two across it 1.93 each on average. These counts move charge from anions to cations, so they compare only between sites with like neighbours, and to about 0.03 electron. In our tests such counts followed large changes of a gradient, but not always those of about 10%.", "Where the asymmetry is near 1, Vzz's sign and axis say little."]}, "run_times": {"this_property": ["r²SCAN+rVV10 single point with electric field gradients (13 atoms, 108 k-points): 23 s on 16 vCPUs (Intel Xeon).", "r²SCAN+rVV10 single point (13 atoms, 108 k-points): 12 s on 16 vCPUs (Intel Xeon).", "Together these used 9.3 vCPU-minutes."]}}